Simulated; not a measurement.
{"material": "amorphous As₃₀Se₇₀", "family": "selector and phase-change alloys", "design": {"base": "Se", "second": "As", "second_percent": 30, "third": null, "third_percent": 0, "fourth": null, "fourth_percent": 0}, "nominal_atomic_percent": {"As": 30.0, "Se": 70.0}, "method": "One cell of this glass, which learned potentials quenched from the melt and DFT then relaxed. One cell's values scatter about the glass's. The melts were cooled under a load, which was chosen to bring six trial glasses near their measured densities. So fast a quench leaves more disorder than a real glass has, and the composition may really crystallise or unmix. VASP then calculated the cells in r²SCAN+rVV10 at one k-point, without spin. A cell counts as relaxed if no force is over 0.15 eV/Å. A learned potential proposes how the ions follow a strain or a field, and directions in which it slides are pinned. That can leave one cell's modulus a fifth too high. The moduli are Voigt's averages, an upper bound. Neighbours are counted within 0.4 Å of the sum of their covalent radii but not across four-membered rings, and their means are over the atoms. The mean bond length averages each kind of bond's median. The formation energy is from the elements' crystals and molecules, whose runs had their own cutoff and k-meshes, with no correction. The electrons' responses are plain r²SCAN's. The spectrum is of independent electrons on a finer mesh, with the empty bands raised by HSE06's shift. Tauc's line is fitted where α is 100,000 to 400,000 per cm. The index is at 1550 nm, from that spectrum alone. The index leaves out the defects' absorption, below the Tauc gap or under 0.25 eV in r²SCAN. A nearly gapless cell's index can be a fifth from the others'.", "check_against_measurements": {"summary": "Against measurements on chalcogenide films and glasses, this method's mean error, and its root-mean-square error in a change, were: density 3% low and 4% (32 cases, and 1 with no value); Young's modulus 14% low and 20% (32 cases); index 7% high and 11% (18 cases); dielectric constant κ 4% high and 24% (8 cases, and 2 with no value); Tauc gap 22% low and 29% (27 cases). Over amorphous materials of all sorts, they were 1% high and 2% for 50 bond lengths, and 1% high and 13% for 53 coordination numbers. Between like materials the Tauc gap did no better than predicting no change. There were too few cases to judge dielectric constant κ. No formation energy or thermal conductivity was compared.", "properties": {"density": {"bar": "met", "least_change_taken_as_resolved": "10%"}, "Young's modulus": {"bar": "missed, with an error in a change of 20%, against a bar of 13% and 44% for predicting no change", "least_change_taken_as_resolved": "22%"}, "refractive index": {"bar": "missed, with an error in a change of 11%, against a bar of 3.5% and 22% for predicting no change", "least_change_taken_as_resolved": "13%"}, "mean bond length": {"bar": "missed, with an error in a change of 2.7% among films, against a bar of 2% and 22% for predicting no change", "least_change_taken_as_resolved": "4%"}, "mean coordination number": {"bar": "missed, with an error in a change of 13% (15% among films), against a bar of 10% and 69% for predicting no change", "least_change_taken_as_resolved": "17%"}}, "failed": {"Tauc gap, between like materials": "an error in a change of 29%, against a bar of 9% and 24% for predicting no change"}}, "atoms_in_the_cell": {"As": 30, "Se": 70}, "density_g_per_cm3": 4.386, "youngs_modulus_gpa": 14.603, "mean_coordination": 2.32, "mean_bond_length_angstrom": 2.415, "formation_energy_ev_per_atom": -0.005, "bulk_modulus_gpa": 11.87, "shear_modulus_gpa": 5.638, "failures": [], "structure_from_the_learned_potential": {"cubic_cell_side_angstrom": 14.324, "positions_angstrom": {"As": [[1.11, 3.995, 11.303], [1.801, 1.175, 3.388], [7.84, 14.265, 14.313], [1.053, 8.159, 3.36], [12.7, 5.784, 7.879], [12.846, 1.918, 10.814], [12.502, 10.707, 5.801], [6.467, 2.692, 13.112], [1.417, 10.094, 7.478], [8.974, 6.427, 7.63], [9.027, 12.92, 6.243], [6.184, 8.266, 13.732], [10.377, 11.562, 3.178], [3.331, 6.743, 10.21], [1.559, 1.635, 9.058], [8.207, 8.038, 11.178], [4.735, 10.608, 8.96], [4.568, 3.884, 8.777], [4.429, 12.342, 11.612], [6.454, 1.519, 6.056], [4.258, 7.496, 1.735], [9.458, 3.703, 4.886], [3.806, 8.098, 5.611], [13.543, 3.188, 1.474], [13.759, 8.481, 0.091], [6.03, 5.445, 5.625], [10.863, 5.653, 2.075], [10.366, 7.799, 6.056], [10.01, 5.332, 12.872], [7.076, 12.375, 2.835]], "Se": [[12.587, 5.175, 0.45], [1.448, 5.452, 9.358], [9.95, 0.119, 9.675], [12.158, 12.636, 4.405], [12.711, 1.644, 4.967], [1.92, 14.24, 5.457], [8.944, 5.93, 0.599], [5.42, 12.86, 9.488], [10.463, 10.351, 8.549], [0.107, 10.429, 13.093], [0.054, 3.29, 5.201], [14.176, 4.697, 3.326], [9.176, 13.628, 2.92], [8.925, 7.297, 4.144], [8.125, 2.332, 0.459], [11.767, 0.715, 14.096], [6.337, 2.317, 9.448], [6.666, 13.419, 6.12], [2.982, 10.667, 10.615], [6.682, 0.446, 12.238], [10.511, 3.357, 2.78], [11.192, 7.45, 12.295], [14.094, 9.799, 2.058], [7.854, 10.497, 1.445], [10.499, 2.259, 10.584], [4.327, 2.218, 14.213], [5.126, 6.127, 14.213], [1.969, 6.761, 1.612], [1.527, 5.362, 13.224], [11.936, 6.052, 5.604], [13.578, 1.755, 8.436], [4.338, 9.48, 0.326], [3.792, 5.79, 4.793], [0.129, 7.98, 10.239], [5.834, 8.512, 11.351], [13.038, 8.153, 8.223], [13.354, 10.022, 11.106], [4.099, 1.914, 3.57], [5.874, 13.772, 1.335], [3.516, 11.13, 6.9], [4.467, 4.751, 11.022], [7.293, 11.267, 13.562], [10.613, 13.043, 13.032], [1.797, 7.767, 6.818], [12.917, 13.897, 1.399], [9.038, 10.961, 12.13], [5.713, 5.843, 7.991], [13.05, 4.268, 11.211], [10.623, 5.521, 9.083], [7.943, 2.377, 7.744], [4.354, 3.484, 1.855], [10.895, 2.245, 6.283], [8.112, 8.393, 8.772], [2.787, 14.122, 11.88], [1.289, 13.81, 10.104], [6.848, 7.707, 5.169], [9.022, 10.805, 5.07], [8.028, 5.619, 11.501], [8.658, 11.878, 8.43], [2.799, 1.492, 6.982], [11.333, 8.651, 14.308], [0.524, 10.998, 5.427], [2.239, 7.541, 12.166], [12.313, 11.739, 7.971], [0.774, 13.663, 0.406], [3.068, 9.448, 3.73], [1.032, 2.943, 0.014], [2.047, 13.311, 2.297], [7.686, 2.186, 4.12], [11.484, 13.166, 10.882]]}}, "structure_relaxed_by_dft": {"cubic_cell_side_angstrom": 14.332, "positions_angstrom": {"As": [[1.168, 3.975, 11.229], [1.699, 1.288, 3.7], [7.736, 14.276, 14.317], [1.031, 8.291, 3.333], [12.881, 5.889, 7.727], [12.873, 1.897, 10.776], [12.549, 10.874, 5.693], [6.163, 2.543, 13.013], [1.366, 10.086, 7.394], [9.08, 6.301, 7.699], [9.052, 12.947, 6.192], [6.215, 8.151, 13.728], [10.406, 11.658, 3.054], [3.378, 6.764, 10.177], [1.596, 1.322, 9.189], [8.287, 7.92, 11.213], [4.701, 10.351, 8.973], [4.761, 3.924, 8.846], [4.203, 11.994, 11.819], [6.392, 1.496, 6.054], [4.219, 7.429, 1.776], [9.426, 3.641, 4.909], [3.821, 8.126, 5.619], [13.478, 3.364, 2.076], [13.903, 8.652, 14.301], [6.074, 5.518, 5.646], [10.853, 5.723, 2.172], [10.36, 7.683, 6.029], [10.222, 5.3, 12.913], [7.072, 12.321, 2.84]], "Se": [[12.749, 5.224, 0.717], [1.559, 5.396, 9.312], [9.943, 0.132, 9.595], [12.242, 12.757, 4.233], [12.836, 1.681, 5.029], [2.089, 14.096, 5.562], [9.122, 6.096, 0.549], [5.42, 12.503, 9.807], [10.624, 10.418, 8.454], [0.151, 10.606, 12.929], [0.048, 3.359, 5.644], [0.546, 4.615, 3.612], [9.131, 13.695, 2.927], [8.878, 7.215, 4.114], [7.862, 2.415, 0.324], [11.331, 1.12, 13.815], [6.664, 2.505, 9.542], [6.664, 13.425, 6.216], [2.906, 10.315, 10.616], [6.529, 0.265, 12.224], [10.408, 3.38, 2.74], [11.415, 7.403, 12.245], [14.224, 9.971, 1.944], [7.853, 10.493, 1.435], [10.527, 2.27, 10.535], [4.077, 2.061, 14.222], [5.156, 6.037, 14.281], [1.854, 6.788, 1.604], [1.674, 5.366, 13.121], [11.991, 5.992, 5.509], [13.673, 1.674, 8.427], [4.397, 9.395, 0.361], [3.823, 5.806, 4.822], [0.065, 8.089, 10.1], [5.892, 8.394, 11.344], [13.07, 8.312, 8.062], [13.292, 10.095, 11.018], [4.039, 1.934, 3.62], [5.816, 13.717, 1.373], [3.523, 11.085, 6.951], [4.618, 4.879, 11.064], [7.298, 11.284, 13.554], [10.435, 13.047, 12.921], [1.748, 7.762, 6.711], [12.246, 0.302, 1.408], [9.127, 10.903, 12.216], [5.735, 5.965, 8.017], [13.113, 4.261, 11.165], [10.889, 5.5, 9.037], [7.948, 2.498, 7.606], [4.136, 3.417, 1.81], [10.878, 2.093, 6.202], [8.36, 8.351, 8.809], [2.479, 13.711, 11.968], [1.161, 13.449, 10.056], [6.855, 7.79, 5.182], [9.141, 10.834, 4.987], [8.265, 5.495, 11.493], [8.733, 11.863, 8.349], [2.948, 1.238, 7.183], [11.488, 8.726, 14.18], [0.588, 11.018, 5.297], [2.19, 7.464, 12.19], [12.394, 11.923, 7.842], [0.239, 0.25, 0.573], [3.14, 9.446, 3.668], [0.786, 2.595, 0.396], [1.735, 13.68, 2.183], [7.591, 2.23, 4.104], [11.45, 13.175, 10.836]]}}, "run_times": ["melt and quench on a learned NEP in LAMMPS, and an anneal on PET-MAD-S 1.6, 6 runs (100 atoms): 1,373 to 1,477 s each on 4 vCPUs (AMD EPYC).", "r²SCAN+rVV10 relaxation in VASP, 6 runs (100 atoms): 608 to 2,382 s each on 16 vCPUs (AMD EPYC).", "r²SCAN response to a field in VASP, 2 runs (100 atoms): 1,577 to 2,388 s each on 16 vCPUs (AMD EPYC).", "r²SCAN+rVV10 force constants in VASP, 2 runs (100 atoms): 773 to 836 s each on 16 vCPUs (AMD EPYC).", "r²SCAN+rVV10 elastic constants in VASP, 6 runs (100 atoms): 658 to 1,492 s each on 16 vCPUs (AMD EPYC, Intel Xeon).", "HSE06 levels in VASP, 4 runs (100 atoms): 174 to 1,268 s each on 16 vCPUs (AMD EPYC, Intel Xeon).", "r²SCAN optical spectrum in VASP, 4 runs (100 atoms): 371 to 799 s each on 16 vCPUs (AMD EPYC, Intel Xeon).", "r²SCAN response to a field in VASP, with no result, 2 runs: 97 to 109 s each on 16 vCPUs (Intel Xeon)."]}